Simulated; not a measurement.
{"material": "amorphous SiO₂/largely crystalline HfO₂ with an oxide layer of 50% Lu and 50% Mg", "family": "dipole layers between amorphous silica and largely crystalline hafnia", "design": {"dopant": "Mg", "codopant": "Lu", "share": 50}, "added_cations_1e14_per_cm2": {"Lu": 3.63, "Mg": 3.63}, "method": "Learned potentials made this structure. NEP89 quenched the two films, and PET-MAD relaxed them, and then, with every mass set to 25 u, melted the middle of the stack at 5000 K, held it at 3200 K for 4.5 ps, cooled it to 1400 K in 9 ps and then to 100 K, and relaxed it. r²SCAN at 500 eV (PAW, Γ point, dipole correction) then relaxed it for up to 12 steps, towards 0.12 eV/Å. Atoms tagged 0 stayed where the potentials put them, and those tagged 2 moved as one body. The undoped stacks' and crystalline oxides' values were calculated beforehand in the DFT code, with the same PAW files. A threshold shift is the vacuum step of a blank, which is the same stack with a layer of HfO₂, less this stack's.", "check_against_measurements": "This method missed its check: for six elements, differences between mean shifts were 0.32 V off, where 0.25 was allowed and predicting no change gives 0.44. That supports a large change's direction, and not its size. The other quantities are unchecked. No measured shift was compared for Lu.", "limits": "There is no silicon channel, gate metal or fixed charge, and the layer was put at the interface by hand. The potentials have no explicit long-range electrostatics. PET-MAD's energies favour large dipoles more than r²SCAN's do, so it probably exaggerates differences between layers. The slab's free faces can set its gap. The melt's height is fixed by an assumed volume for each oxide, which the added thickness mostly repeats.", "note": "This is one small glass. Its step scatters from glass to glass by 0.6 to 1.2 V, depending on the layer, so only the mean of many is a prediction. A state's shares are as the DFT code divides it among the atoms, and another division would give other shares.", "zero_of_the_shifts": "The blank only adds HfO₂ to HfO₂, which should shift nothing, yet its vacuum step lies 0.26 ± 0.05 V from that of the stack with no layer, for an unknown cause. So the zero of these shifts is unsure by about that much, and those from the blank were mostly more negative than the measured ones.", "threshold_shift_of_all_cells_V": {"mean": -0.289, "standard_error": 0.077, "cells": 128, "mean_from_the_stack_with_no_layer": -0.025}, "r2SCAN": {"vacuum_step_hafnia_less_silica_eV": -0.416, "slab_gap_eV": 3.983, "highest_filled_state_shares": {"O": 0.91, "Si": 0.01, "Hf": 0.03, "Lu": 0.05, "Mg": 0.0}, "lowest_empty_state_shares": {"O": 0.63, "Si": 0.15, "Hf": 0.02, "Lu": 0.02, "Mg": 0.19}, "threshold_shift_V": -1.264, "largest_force_left_eV_per_angstrom": 0.055, "dopants": {"Lu": {"effective_coordination_number": 5.7, "oxygen_bond_angstrom": 2.249, "share_of_its_oxygens_on_Si": 0.48, "share_of_its_oxygens_on_Hf": 0.68}, "Mg": {"effective_coordination_number": 3.95, "oxygen_bond_angstrom": 2.035, "share_of_its_oxygens_on_Si": 0.77, "share_of_its_oxygens_on_Hf": 0.23}}, "Si_O_Si_bridges": 39, "oxygens_on_one_Si": 18, "O_O_bonds": 0}, "structure_from_the_learned_potentials": {"cell_angstrom": [10.5, 10.5, 29.0], "elements": "O O Si O O Si O Si Si O O O Si O O O O O O O O O O Si O O O O O Si Si O Si Si O O O O Si O O O O Si Si O Si Si Si O O Si Si O Si O O O Si O O O Si O Si O O Si O O O Si O O Hf O O O Hf O Hf O O O O O O Hf O O Hf O O O O O Hf O Hf O Hf O Hf O Hf Hf O Hf Hf Hf O Hf O O Hf O O Hf O Hf O Hf O O O O O O O O Hf Hf O Hf O O O O Hf O Hf O O O Lu Lu O O Lu Lu O O O Mg O O O Mg Mg O O Mg", "tags": "101110010000011110111100011001100101111000100010100000101101001000011010121221211211122112111121122211222212222121212122112212211112111222211212111111111111111111", "positions_angstrom": [[6.458, 7.089, 11.266], [4.267, 9.809, 8.982], [2.211, 2.772, 10.924], [1.771, 8.947, 14.759], [0.917, 2.579, 11.827], [1.011, 0.326, 6.935], [6.202, 9.382, 7.062], [7.659, 0.122, 12.29], [4.406, 6.244, 7.404], [1.91, 1.123, 5.834], [3.037, 5.492, 7.794], [6.726, 3.792, 5.374], [10.164, 8.204, 6.822], [1.212, 6.709, 10.105], [5.871, 1.487, 15.866], [4.786, 9.633, 15.157], [8.526, 3.462, 11.737], [7.624, 4.59, 7.792], [2.228, 9.147, 10.534], [6.608, 10.258, 13.504], [3.539, 3.114, 11.839], [2.922, 1.226, 10.279], [8.337, 10.475, 8.052], [10.288, 6.881, 9.364], [7.386, 8.302, 9.101], [2.02, 3.752, 9.591], [7.874, 9.282, 11.427], [5.408, 3.419, 7.656], [9.9, 5.67, 8.358], [1.418, 1.931, 15.989], [4.934, 9.964, 13.602], [10.489, 1.35, 7.64], [3.357, 1.663, 6.36], [2.198, 7.594, 11.053], [8.288, 2.269, 6.721], [1.555, 7.58, 12.517], [3.711, 6.987, 11.014], [0.577, 2.576, 17.35], [7.708, 7.9, 10.611], [9.252, 4.658, 5.87], [2.946, 2.609, 7.641], [0.332, 9.541, 6.209], [7.691, 3.368, 16.656], [2.288, 4.052, 7.97], [7.985, 3.82, 6.402], [8.599, 2.178, 9.356], [7.732, 2.689, 10.628], [4.647, 9.438, 7.441], [2.773, 10.266, 9.519], [0.233, 6.815, 6.187], [1.908, 10.267, 8.159], [6.268, 4.406, 8.645], [8.918, 1.454, 7.959], [4.84, 5.424, 6.038], [6.707, 2.84, 15.444], [10.433, 8.205, 8.436], [7.64, 2.965, 14.101], [6.467, 3.619, 10.058], [7.622, 9.087, 7.716], [9.103, 7.056, 10.501], [4.16, 0.255, 6.588], [5.475, 5.844, 8.612], [1.356, 7.483, 14.123], [4.175, 7.852, 7.194], [10.364, 5.351, 6.826], [8.543, 8.26, 6.663], [1.026, 4.237, 6.969], [4.986, 7.154, 12.032], [5.568, 5.996, 17.903], [4.233, 2.712, 5.444], [6.904, 1.329, 11.317], [5.255, 3.833, 6.059], [3.49, 4.768, 16.685], [6.767, 0.774, 23.566], [6.943, 2.58, 19.534], [6.77, 4.273, 23.575], [1.516, 0.772, 23.566], [8.377, 6.096, 17.598], [2.811, 9.514, 23.197], [10.25, 7.48, 14.491], [7.002, 5.929, 19.296], [9.537, 2.521, 21.806], [5.592, 0.862, 19.938], [5.692, 4.449, 20.009], [0.454, 9.63, 17.042], [9.208, 7.773, 23.618], [6.815, 6.02, 21.614], [4.244, 4.315, 18.395], [0.464, 4.208, 19.94], [6.812, 9.523, 21.608], [1.272, 6.136, 19.351], [8.146, 8.554, 15.648], [0.074, 7.573, 20.044], [3.272, 5.943, 19.306], [6.816, 2.53, 21.612], [5.587, 2.846, 18.079], [9.346, 4.229, 17.409], [1.564, 6.018, 21.614], [2.814, 2.517, 23.2], [6.768, 7.775, 23.567], [7.12, 9.864, 19.492], [2.561, 0.856, 16.549], [8.063, 9.52, 23.192], [4.284, 9.516, 21.806], [0.15, 0.771, 22.092], [8.064, 2.519, 23.196], [1.874, 7.957, 18.35], [8.064, 6.02, 23.199], [2.812, 6.015, 23.201], [0.149, 7.77, 22.093], [3.957, 7.767, 23.624], [2.465, 9.229, 16.65], [3.962, 4.266, 23.626], [0.462, 0.664, 19.842], [5.398, 7.768, 22.096], [2.152, 3.11, 15.143], [4.286, 6.018, 21.813], [6.846, 10.102, 15.832], [1.515, 7.767, 23.569], [0.152, 4.271, 22.096], [9.81, 4.841, 15.549], [0.135, 9.306, 18.997], [9.208, 0.768, 23.617], [9.535, 9.522, 21.8], [0.658, 5.359, 17.662], [3.956, 0.762, 23.619], [1.566, 2.527, 21.613], [3.883, 7.641, 16.592], [8.431, 0.639, 15.736], [3.663, 9.635, 18.324], [4.16, 7.655, 18.532], [5.403, 4.27, 22.1], [5.381, 3.767, 14.819], [1.23, 2.455, 19.384], [3.086, 2.643, 18.87], [4.288, 2.52, 21.812], [1.562, 9.518, 21.61], [9.212, 4.269, 23.62], [5.398, 0.768, 22.094], [5.866, 7.803, 19.802], [8.655, 6.612, 15.61], [1.519, 4.27, 23.574], [8.732, 8.932, 18.867], [9.536, 6.02, 21.81], [9.932, 9.842, 15.104], [9.76, 2.491, 13.302], [2.252, 6.287, 14.721], [8.188, 4.2, 19.268], [4.657, 5.981, 15.372], [4.559, 1.0, 17.809], [0.389, 1.308, 14.914], [9.07, 0.536, 12.898], [6.217, 9.924, 17.716], [1.595, 4.911, 15.94], [5.034, 5.98, 13.127], [8.15, 1.067, 19.351], [6.994, 6.026, 14.863], [6.668, 4.673, 13.482], [3.72, 2.727, 13.923], [4.273, 0.837, 13.082], [4.738, 8.667, 12.638], [4.695, 1.604, 11.338]]}, "structure_after_r2SCAN": {"cell_angstrom": [10.5, 10.5, 29.0], "elements": "O O Si O O Si O Si Si O O O Si O O O O O O O O O O Si O O O O O Si Si O Si Si O O O O Si O O O O Si Si O Si Si Si O O Si Si O Si O O O Si O O O Si O Si O O Si O O O Si O O Hf O O O Hf O Hf O O O O O O Hf O O Hf O O O O O Hf O Hf O Hf O Hf O Hf Hf O Hf Hf Hf O Hf O O Hf O O Hf O Hf O Hf O O O O O O O O Hf Hf O Hf O O O O Hf O Hf O O O Lu Lu O O Lu Lu O O O Mg O O O Mg Mg O O Mg", "tags": "101110010000011110111100011001100101111000100010100000101101001000011010121221211211122112111121122211222212222121212122112212211112111222211212111111111111111111", "positions_angstrom": [[6.564, 7.136, 11.228], [4.267, 9.809, 8.982], [2.281, 2.789, 10.869], [2.141, 8.949, 14.372], [0.981, 2.63, 11.752], [1.011, 0.326, 6.935], [6.202, 9.382, 7.062], [7.826, 0.182, 12.225], [4.406, 6.244, 7.404], [1.91, 1.123, 5.834], [3.037, 5.492, 7.794], [6.726, 3.792, 5.374], [10.164, 8.204, 6.822], [1.29, 6.685, 9.937], [6.25, 1.36, 15.672], [4.831, 9.782, 15.032], [8.452, 3.67, 11.685], [7.624, 4.59, 7.792], [2.241, 9.132, 10.501], [6.74, 10.232, 13.383], [3.651, 3.129, 11.7], [2.928, 1.237, 10.222], [8.337, 10.475, 8.052], [10.288, 6.881, 9.364], [7.386, 8.302, 9.101], [2.033, 3.777, 9.569], [8.03, 9.364, 11.326], [5.408, 3.419, 7.656], [9.9, 5.67, 8.358], [1.748, 1.918, 15.69], [5.053, 9.98, 13.464], [10.489, 1.35, 7.64], [3.357, 1.663, 6.36], [2.294, 7.542, 10.887], [8.288, 2.269, 6.721], [1.639, 7.39, 12.32], [3.837, 7.028, 10.839], [0.949, 2.606, 17.028], [7.79, 7.954, 10.599], [9.252, 4.658, 5.87], [2.946, 2.609, 7.641], [0.332, 9.541, 6.209], [8.074, 3.238, 16.47], [2.288, 4.052, 7.97], [7.985, 3.82, 6.402], [8.599, 2.178, 9.356], [7.763, 2.744, 10.614], [4.647, 9.438, 7.441], [2.774, 10.266, 9.51], [0.233, 6.815, 6.187], [1.908, 10.267, 8.159], [6.268, 4.406, 8.645], [8.918, 1.454, 7.959], [4.84, 5.424, 6.038], [7.005, 2.757, 15.297], [10.433, 8.205, 8.436], [7.916, 2.775, 13.96], [6.434, 3.58, 10.034], [7.622, 9.087, 7.716], [9.165, 7.077, 10.525], [4.16, 0.255, 6.588], [5.475, 5.844, 8.612], [1.716, 7.436, 13.923], [4.175, 7.852, 7.194], [10.364, 5.351, 6.826], [8.543, 8.26, 6.663], [1.026, 4.237, 6.969], [5.075, 7.122, 11.923], [6.012, 5.951, 17.484], [4.233, 2.712, 5.444], [7.01, 1.376, 11.296], [5.255, 3.833, 6.059], [3.835, 4.696, 16.373], [7.315, 0.759, 23.132], [7.435, 2.575, 19.05], [7.318, 4.258, 23.142], [2.064, 0.756, 23.132], [8.764, 6.048, 17.176], [3.359, 9.499, 22.763], [10.671, 7.392, 14.439], [7.455, 5.92, 18.883], [10.085, 2.506, 21.373], [6.1, 0.852, 19.502], [6.19, 4.428, 19.591], [0.933, 9.655, 16.665], [9.757, 7.758, 23.184], [7.363, 6.005, 21.18], [4.674, 4.313, 18.058], [0.988, 4.215, 19.502], [7.36, 9.508, 21.175], [1.752, 6.143, 18.888], [8.386, 8.421, 15.076], [0.579, 7.554, 19.619], [3.751, 5.98, 18.916], [7.364, 2.515, 21.178], [5.976, 2.849, 17.682], [9.786, 4.163, 17.071], [2.112, 6.002, 21.18], [3.362, 2.502, 22.766], [7.316, 7.76, 23.133], [7.629, 9.832, 19.073], [2.936, 0.916, 16.222], [8.611, 9.505, 22.758], [4.832, 9.501, 21.373], [0.698, 0.756, 21.658], [8.612, 2.504, 22.762], [2.33, 7.907, 17.87], [8.612, 6.005, 22.765], [3.361, 6.0, 22.768], [0.697, 7.755, 21.659], [4.505, 7.752, 23.19], [2.972, 9.251, 16.216], [4.51, 4.251, 23.192], [0.945, 0.641, 19.442], [5.946, 7.753, 21.662], [2.399, 3.101, 14.791], [4.834, 6.003, 21.379], [7.199, 9.976, 15.567], [2.064, 7.752, 23.135], [0.701, 4.256, 21.663], [10.083, 4.604, 15.088], [0.647, 9.288, 18.588], [9.756, 0.753, 23.184], [10.083, 9.506, 21.367], [0.983, 5.412, 17.213], [4.504, 0.747, 23.186], [2.114, 2.512, 21.179], [4.393, 7.636, 16.225], [8.802, 0.422, 15.751], [4.013, 9.636, 17.999], [4.646, 7.695, 18.146], [5.951, 4.255, 21.666], [5.708, 3.654, 14.613], [1.704, 2.434, 19.028], [3.54, 2.618, 18.513], [4.837, 2.505, 21.379], [2.11, 9.503, 21.176], [9.76, 4.254, 23.186], [5.946, 0.753, 21.66], [6.359, 7.74, 19.427], [8.975, 6.495, 15.225], [2.067, 4.255, 23.141], [9.235, 8.902, 18.45], [10.084, 6.005, 21.376], [10.277, 9.758, 14.848], [10.004, 2.61, 13.348], [2.685, 6.299, 14.482], [8.699, 4.2, 18.909], [5.064, 5.894, 15.101], [4.938, 0.982, 17.504], [0.661, 1.267, 14.689], [9.236, 0.614, 12.801], [6.54, 9.648, 17.409], [1.992, 4.883, 15.596], [5.149, 5.867, 12.904], [8.617, 1.047, 18.873], [7.345, 5.864, 14.446], [7.047, 4.458, 13.141], [4.009, 2.749, 13.716], [4.45, 0.837, 12.857], [4.836, 8.606, 12.614], [4.795, 1.641, 11.137]]}, "run_times": ["melt and quench of 2 cells with the learned potential PET-MAD, 64 runs (162 atoms): 2,270 to 4,951 s each on 4 vCPUs (AMD EPYC, Intel Xeon).", "r²SCAN relaxation, 128 runs (162 atoms): 87 to 965 s each on 16 vCPUs (AMD EPYC, Intel Xeon).", "HSE06 single point, 4 runs (162 atoms): 624 to 1,263 s each on 16 vCPUs (AMD EPYC, Intel Xeon)."]}